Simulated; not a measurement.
{"formula": "Ag6TeO6", "space_group": "R-3", "property": "refractive index and optical absorption", "method": {"name": "r²SCAN by independent particles, moved to HSE06's gap, without excitons, local fields, phonons or spin–orbit coupling", "program": "dft", "known_error": "In our tests on 54 crystals with direct gaps over 1.2 eV, it missed the refractive index measured below the gap by 3% on average, while Abbe numbers were about a quarter too high, and absorption near the edge was often only half the measured."}, "notes": ["If p, d or f levels of Te form a band edge, spin–orbit coupling mixes them, which can brighten a weak or forbidden transition, though not one that parity forbids, and can shrink the spread between polarisations.", "The onsets share the error of HSE06's gap. In our tests on 80 compounds of Cu or Ag, HSE06 missed the measured gap by 0.35 eV on average, and was usually too narrow.", "The remaining notes are on the crystal's structure and ground state.", "r²SCAN puts Cu's and Ag's filled d levels too high, so such a compound's gap is typically 0.8 to 1.5 eV too narrow, and can close."], "caution": "Some of these results are doubtful; see the notes after them.", "values": {"refractive_index_at_long_wavelengths": 2.36, "electronic_permittivity": 5.57, "refractive_index_at_589_nm": 2.59, "birefringence_at_long_wavelengths": 0.039, "birefringence_at_589_nm": 0.002, "abbe_number": null, "onset_of_direct_absorption_at_1_per_μm_eV": 2.06, "onset_above_band_gap_eV": 0.85, "onset_of_direct_absorption_at_10_per_μm_eV": 2.85, "direct_absorption_at_589_nm_per_μm": 1.1, "efficiency_of_an_ideal_solar_cell_0.5_μm_thick_by_direct_absorption_percent": 12.0}, "structure": {"cell": {"a": 10.262, "c": 6.113}, "sites": [["Ag", "18f", 0.0878, 0.277, 0.6272], ["Te", "3a", 0, 0, 0], ["O", "18f", 0.0869, 0.1768, 0.1897]], "relaxed_in": "r²SCAN", "starting_structure": "a guess, made by putting other elements into another crystal's structure, and relaxing or resizing it with learned potentials"}, "ground_state": {"method": "r²SCAN", "program": "dft", "energy_above_hull_meV_per_atom": 0, "magnetic_order": "none"}, "notes_on_the_results": {"notes": ["Every transition is moved up by 0.84 eV, which makes the least direct gap 1.81 eV, as in HSE06. The band gap in HSE06 is 1.21 eV, and without phonons nothing is absorbed between the two.", "The transition across r²SCAN's least direct gap, at Γ, is forbidden or nearly so: its Kane energy 2|p|²/m is under 0.01 eV. The first transition at that point whose mean Kane energy is 1 eV or more lies 2.84 eV higher.", "Some polarisation reaches 1 per μm at 1.99 eV, and at 2.10 eV all of them do, a spread of 0.11 eV. By axis, it is first reached at 2.10 eV across c and 1.99 eV along c.", "Up to 9 eV, the mean ε₂, smoothed, has peaks of 5.5 at 5.4 eV and 5.8 at 6.7 eV.", "Light of 589 nm lies above the direct gap, so the index there is the real part of a complex one, which we haven't tested and which can change fast with the wavelength. The mean index rises by 0.1033 from 656 to 486 nm, for an Abbe number of 15.4, which doesn't count, since the crystal absorbs at or near those wavelengths.", "Sunlight (AM1.5G) offers 39.5 mA/cm² above the band gap of 1.21 eV, of which a film 500 nm thick on a mirror, with no reflection at its front, absorbs 14.6 by direct transitions. With only the radiative loss of a perfect absorber with that gap, a film's efficiency would be 12.0%. With so indirect a gap a real film also absorbs with a phonon's help, as silicon does, and could be far more efficient.", "The remaining notes are on the crystal's structure and ground state.", "The crystal's relaxation moved far from the starting structure."]}, "run_times": {"this_property": ["HSE06 single point with band energies (13 atoms, 5×5×5 k-mesh, bands at 4 k-points): 44 s on 16 vCPUs (AMD EPYC).", "r²SCAN single point with independent-particle optics, 2 runs (13 atoms, 6×6×6 k-mesh): 23 s (1 k-point for the optics, 18 empty bands) and 13 min (40 empty bands) on 4 vCPUs (AMD EPYC).", "Together these used 67 vCPU-minutes."]}}